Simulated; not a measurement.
{"material": "Two layers of WSi₂N₄, parallel, at +4% biaxial strain", "series": ["Two layers of WSi₂N₄, parallel: the biaxial strain changes"], "method": "Plane-wave PAW DFT in VASP, with static nuclei and a dipole correction, for a free-standing stack. It's relaxed in r²SCAN+rVV10 at 550 eV and 15×15 k-points, and again in each of rev-vdW-DF2, optB86b-vdW and LDA, on that method's own lattice. The lattice is the lone layer's, with the stated strain (positive is tensile). HSE06-D3(BJ) gives single points on the r²SCAN+rVV10 structures, at 450 eV and 6×6 k-points. Levels are generalised Kohn–Sham ones, on the mesh and the lines of symmetry, or for HSE06 on its mesh and at the main method's edges and valleys. Spin–orbit coupling is left out unless it's named, and starts with spin were tried in r²SCAN+rVV10. Each layer's type of structure is assumed, and it may never have been made in that form. The whole upper layer is shifted along the cell's long diagonal, and at each shift only its mean place in the plane is held. Each stacking keeps its symmetry, which in the hollows is threefold. Barriers and stresses are read from a Fourier series through those energies and slopes. Real bilayers switch by moving their walls, so the barrier gives no coercive field. The FFT grids are set by hand, so that compared runs share them, and VASP warns wherever one is under its accurate size.", "definitions": "In the eclipsed stacking the facing anions lie over each other, and the hollow ones are a third and two thirds of the cell's long diagonal from it. A stacking's letters are its planes' sites from the bottom, with capitals for the anions and a space between layers. Two layers are parallel if the sites run the same way from the first plane of each to its second. The binding energy is against the layers alone on the same lattice, per area of one interface, and a spacing is between the facing planes of atoms. The potential's step is the electrostatic potential in the vacuum above less that below, and so is positive where the dipole points up. An electron's vacuum level is that much higher below than above. The polarisation is the dipole per area, which is ε₀ times the step. The moved electrons are those that cross the middle of a gap as the layers are put together.", "known_errors": ["Against measurements, r²SCAN+rVV10's mean absolute error, as a share of their mean, is 16% for the steps of BN's and four dichalcogenides' parallel stacks of 2 to 6 layers (chiefly Wang et al., arXiv:2108.07659, and Cao et al., arXiv:2407.20303; 14 values, mostly too low; 18% in changes between like cases, with 13 of 16 the right way; mark met); 2.8% for a BN bilayer's steps up to 1.7 GPa (arXiv:2609.30491; 5 values, mostly too high; 13% in changes between like cases, with 10 of 10 the right way; mark met); 6% for the splittings at K between the layers of WSe₂ (2 values; 36% in changes between like cases, with 1 of 1 the right way; mark met); 7% for bilayers' shear modes (10 values, mostly too low; 29% in changes between like cases, with 4 of 4 the right way; mark met); 6% for their breathing modes (7 values, mostly too low; 48% in changes between like cases, with 5 of 5 the right way; mark met); 51% for a shear wall's width in WS₂ (Weston et al., arXiv:1911.12664, who don't define it; 1 value, too high; mark missed); 0.3% for hexagonal layers' lattice constants, against their bulk crystals' (11 values, mostly too high; 2.2% in changes between like cases, with 53 of 53 the right way; mark met); 1.6% for the distances between layers' middles, against their bulk crystals' (13 values, mostly too high; 3.4% in changes between like cases, with 67 of 67 the right way; mark met). The marks are our own, and were set beforehand.", "Barriers and binding energies weren't checked against measurements. In an early sample of these bilayers, the bridge's energy differs from the RPA's by 6% (40 cases, and 30% at worst) in r²SCAN+rVV10, and by 77% (40 cases, mostly above, and 124% at worst) in HSE06-D3(BJ). Neither the RPA nor HSE06-D3(BJ) has its own spacings, on which that energy depends steeply.", "The LDA has no long-range dispersion. Its binding energies in an early sample of bilayers differ from r²SCAN+rVV10's by 34% (144 cases, mostly below, and 50% at worst).", "In an early sample, Quantum ESPRESSO differs from VASP by 7% (47 cases, mostly below, and at worst −9.9 against +1.9 mV) in the step, and 11% (56 cases, mostly below, and 18% at worst) in the bridge's energy. Each such percentage is the sum of the differences' sizes over the sum of the values'. A later case can differ by more than the sample's worst.", "A Janus layer's own step differs between the codes through Quantum ESPRESSO's potentials, which were made for PBE. In one MoSSe layer its step is 11% under VASP's with PseudoDojo's and 5% over with SG15's, while harder potentials move VASP's by under 2%.", "Band edges and gaps weren't checked against measurements. These methods' gaps, HSE06's included, are usually under a free layer's quasiparticle gap."], "layers_from_the_bottom": [{"layer": "WSi₂N₄", "structure": "of MoSi₂N₄'s type", "r²SCAN+rVV10": {"own_lattice_constant_A": 2.895, "strain_percent": 4.0, "size_of_its_own_step_V": 0.0}}], "symmetry": "The two hollow stackings are each other's mirror images, with the same energy and opposite dipoles. So only the first is listed, and the bridge and the eclipsed stacking have no vertical dipole.", "lattice_constant_A": {"r²SCAN+rVV10": 3.011, "rev-vdW-DF2": 3.025, "optB86b-vdW": 3.025, "LDA": 3.0}, "binding_energy_in_the_lower_hollow_meV_per_A2": {"r²SCAN+rVV10": 27.3, "LDA": 10.98}, "stackings": {"first hollow": {"sites": "AbBcBbA BcCaCcB", "spacing_A": {"r²SCAN+rVV10": 2.973, "rev-vdW-DF2": 2.97, "optB86b-vdW": 2.96, "LDA": 2.944}, "potential's_step_mV": {"r²SCAN+rVV10": 205.0, "rev-vdW-DF2": 217.5, "optB86b-vdW": 221.8, "LDA": 234.5, "HSE06-D3(BJ)": 199.4}, "upward_force_left_on_the_upper_layer_eV_per_A_per_cell": {"HSE06-D3(BJ)": -0.075}, "electrons_moved_up_1e12_per_cm2": {"r²SCAN+rVV10": [-4.28]}, "rise_of_the_mean_potential_at_the_atoms_between_the_layers_mV": {"r²SCAN+rVV10": 200.3, "rev-vdW-DF2": 213.1, "rev-vdW-DF2 with spin–orbit coupling": 213.1, "optB86b-vdW": 217.2, "LDA": 228.8, "HSE06": 195.0}, "shear_mode_of_rigid_layers_per_cm": {"r²SCAN+rVV10": 17.7, "rev-vdW-DF2": 17.1, "optB86b-vdW": 17.3, "LDA": 17.1}, "breathing_mode_of_rigid_layers_per_cm": {"r²SCAN+rVV10": 28.9, "rev-vdW-DF2": 27.7, "optB86b-vdW": 28.1, "LDA": 25.1}, "gap_eV": {"r²SCAN+rVV10": 1.115, "rev-vdW-DF2": 0.979, "rev-vdW-DF2 with spin–orbit coupling": 0.959, "optB86b-vdW": 0.975, "LDA": 0.896, "HSE06": 1.526}, "valence_and_conduction_edges_against_the_vacuum_above_eV": {"r²SCAN+rVV10": [-4.717, -3.603], "rev-vdW-DF2": [-4.857, -3.878], "rev-vdW-DF2 with spin–orbit coupling": [-4.876, -3.917], "optB86b-vdW": [-4.81, -3.835], "LDA": [-4.788, -3.892], "HSE06": [-5.025, -3.499]}, "their_places": {"r²SCAN+rVV10": ["Γ, with 97% and 3% on the layers from the bottom", "K, with 0% and 100% on the layers from the bottom"], "rev-vdW-DF2 with spin–orbit coupling": ["Γ, with 97% and 3% on the layers from the bottom", "K, with 0% and 100% on the layers from the bottom"], "HSE06": ["Γ, with 98% and 2% on the layers from the bottom", "K, with 0% and 100% on the layers from the bottom"]}}, "bridge": {"sites": "midway between the hollows", "energy_over_the_first_hollow_meV_per_cell": {"r²SCAN+rVV10": 17.43, "LDA": 15.39, "HSE06-D3(BJ)": 23.83}, "spacing_A": {"r²SCAN+rVV10": 3.073, "LDA": 3.078}, "upward_force_left_on_the_upper_layer_eV_per_A_per_cell": {"HSE06-D3(BJ)": -0.07}}, "eclipsed": {"sites": "AbBcBbA AbBcBbA", "energy_over_the_first_hollow_meV_per_cell": {"r²SCAN+rVV10": 81.42, "rev-vdW-DF2": 73.84, "optB86b-vdW": 76.22, "LDA": 58.53, "HSE06-D3(BJ)": 111.42}, "spacing_A": {"r²SCAN+rVV10": 3.571, "rev-vdW-DF2": 3.565, "optB86b-vdW": 3.548, "LDA": 3.719}, "upward_force_left_on_the_upper_layer_eV_per_A_per_cell": {"HSE06-D3(BJ)": -0.05}}}, "sliding_between_the_hollows": {"change_in_the_step_from_the_first_to_the_second_mV": {"r²SCAN+rVV10": -410.1, "rev-vdW-DF2": -435.0, "optB86b-vdW": -443.6, "LDA": -469.0, "HSE06-D3(BJ)": -398.8}, "half_the_change_in_polarisation_pC_per_m": {"r²SCAN+rVV10": 1.815, "rev-vdW-DF2": 1.926, "optB86b-vdW": 1.964, "LDA": 2.077, "HSE06-D3(BJ)": 1.766}, "methods_agree_on_that_change's_sign": "yes", "barrier_from_the_lower_hollow_meV_per_cell": {"r²SCAN+rVV10": 17.43, "LDA": 15.39}, "barrier_from_the_lower_hollow_meV_per_A2": {"r²SCAN+rVV10": 2.22, "LDA": 1.974}, "largest_shear_stress_out_of_the_lower_hollow_MPa": {"r²SCAN+rVV10": 640.0, "rev-vdW-DF2": 587.0, "optB86b-vdW": 603.0, "LDA": 577.0}}, "lone_wall_between_opposite_domains": {"model": "These are worked out from each method's sliding curve and the layer's stiffness, by the continuum Frenkel–Kontorova model of two flat sheets that share the strain, and not from a cell with a wall in it. A shear wall runs along the slip, and a tensile one across it. The width is the slip over its steepest gradient.", "layer's_C11_and_C12_N_per_m": {"r²SCAN+rVV10": [461.5, 96.3], "rev-vdW-DF2": [428.7, 89.2], "optB86b-vdW": [429.4, 90.0], "LDA": [448.1, 99.4]}, "shear_wall's_energy_eV_per_nm": {"r²SCAN+rVV10": 1.832, "rev-vdW-DF2": 1.704, "optB86b-vdW": 1.725, "LDA": 1.695}, "shear_wall's_width_nm": {"r²SCAN+rVV10": 6.23, "rev-vdW-DF2": 6.29, "optB86b-vdW": 6.2, "LDA": 6.43}, "tensile_wall's_energy_eV_per_nm": {"r²SCAN+rVV10": 2.913, "rev-vdW-DF2": 2.708, "optB86b-vdW": 2.744, "LDA": 2.717}, "tensile_wall's_width_nm": {"r²SCAN+rVV10": 9.9, "rev-vdW-DF2": 9.99, "optB86b-vdW": 9.87, "LDA": 10.31}}, "r²SCAN+rVV10_along_the_long_diagonal": {"shift_from_the_eclipsed_stacking_A": [0.0, 0.869, 1.738, 2.173, 2.608], "energy_meV_per_cell": [81.42, 50.21, 0.0, 9.71, 17.43], "spacing_A": [3.571, 3.294, 2.973, 3.029, 3.073], "potential's_step_mV": [0.0, 36.9, 205.0, 133.4, 0.0]}, "r²SCAN+rVV10_structure_in_the_first_hollow": {"cell_A": [[2.6076, -1.5055, 0.0], [2.6076, 1.5055, 0.0], [0.0, 0.0, 31.0]], "fractional_positions": {"N": "0.0000 0.0000 0.2320; 0.3333 0.3333 0.3026; 0.3333 0.3333 0.3815; 0.0000 0.0000 0.4520; 0.3333 0.3333 0.5479; 0.6667 0.6667 0.6185; 0.6667 0.6667 0.6974; 0.3333 0.3333 0.7681", "Si": "0.3333 0.3333 0.2465; 0.3333 0.3333 0.4376; 0.6667 0.6667 0.5624; 0.6667 0.6667 0.7535", "W": "0.6667 0.6667 0.3421; 0.0000 0.0000 0.6579"}}, "run_times": ["r²SCAN+rVV10 relaxation in VASP, 8 runs (7 to 14 atoms): 135 to 1,056 s each on 16 vCPUs (AMD EPYC).", "r²SCAN+rVV10 relaxation in VASP, 4 runs (14 atoms): 779 to 1,013 s each on 32 vCPUs (AMD EPYC, Intel Xeon).", "r²SCAN+rVV10 single point and bands in VASP (14 atoms): 263 s on 32 vCPUs (AMD EPYC).", "r²SCAN+rVV10 single points in VASP (14 atoms): 1,127 s on 16 vCPUs (AMD EPYC).", "rev-vdW-DF2 relaxation in VASP, 3 runs (7 atoms): 74 to 322 s each on 8 vCPUs (AMD EPYC).", "rev-vdW-DF2 relaxation in VASP, 7 runs (7 to 14 atoms): 182 to 833 s each on 16 vCPUs (AMD EPYC, Intel Xeon).", "rev-vdW-DF2 single point and bands in VASP (14 atoms): 136 s on 32 vCPUs (Intel Xeon).", "rev-vdW-DF2 single point and bands with spin–orbit coupling in VASP (14 atoms): 836 s on 32 vCPUs (AMD EPYC).", "rev-vdW-DF2 single points in VASP (14 atoms): 642 s on 16 vCPUs (AMD EPYC).", "optB86b-vdW relaxation in VASP, 3 runs (7 atoms): 73 to 283 s each on 8 vCPUs (AMD EPYC).", "optB86b-vdW relaxation in VASP, 7 runs (7 to 14 atoms): 180 to 978 s each on 16 vCPUs (AMD EPYC).", "optB86b-vdW single point and bands in VASP (14 atoms): 258 s on 32 vCPUs (Intel Xeon).", "optB86b-vdW single points in VASP (14 atoms): 717 s on 16 vCPUs (AMD EPYC).", "LDA relaxation in VASP, 3 runs (7 atoms): 52 to 152 s each on 8 vCPUs (AMD EPYC).", "LDA relaxation in VASP, 7 runs (7 to 14 atoms): 109 to 1,015 s each on 16 vCPUs (AMD EPYC, Intel Xeon).", "LDA single point and bands in VASP (14 atoms): 112 s on 32 vCPUs (AMD EPYC).", "LDA single points in VASP (14 atoms): 545 s on 16 vCPUs (AMD EPYC).", "HSE06-D3(BJ) single point in VASP, 3 runs (14 atoms): 583 to 1,135 s each on 32 vCPUs (AMD EPYC).", "r²SCAN+rVV10 single points with spin in VASP (14 atoms): 1,168 s on 16 vCPUs (AMD EPYC).", "r²SCAN+rVV10 single points of the layers, together and alone, in VASP (14 atoms): 502 s on 16 vCPUs (AMD EPYC)."]}